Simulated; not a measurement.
{"formula": "TeCl4", "space_group": "C2/c", "property": "relaxed structure and ground state", "method": {"name": "LAK", "program": "VASP 6.6.1", "in_general": "The crystal is relaxed with density functional theory in VASP, a plane-wave PAW code, using LAK, a meta-GGA functional, with spin. DFT starts from a learned potential's guess (PET-MAD or PET-OMat) where that lies near the starting structure, and from the starting structure too where the guess goes far. A few collinear magnetic orders are tried wherever a moment survives, and the relaxation keeps the starting symmetry unless such an order lowers it. All this is at 0 K, for perfectly ordered crystals, without zero-point energy, spin–orbit coupling, a Hubbard U or long-range dispersion forces. VASP gives the energies, forces and stresses, and our own optimiser moves the atoms and the cell, with the stress corrected for the finite cutoff."}, "structure": {"cell": {"a": 16.902, "b": 10.526, "c": 15.119, "beta": 116.75}, "sites": [["Te", "8f", 0.0022, 0.2304, 0.396], ["Te", "8f", 0.1465, 0.4718, 0.8218], ["Cl", "8f", 0.0005, 0.4878, 0.8798], ["Cl", "8f", 0.0001, 0.0079, 0.3775], ["Cl", "8f", 0.1107, 0.2391, 0.0541], ["Cl", "8f", 0.1193, 0.2348, 0.557], ["Cl", "8f", 0.134, 0.2477, 0.3168], ["Cl", "8f", 0.1377, 0.2476, 0.8135], ["Cl", "8f", 0.2497, 0.4872, 0.7575], ["Cl", "8f", 0.2502, 0.4786, 0.9905]], "relaxed_in": "LAK", "starting_structure": "a measured one from the Crystallography Open Database", "before_relaxation": {"space_group": "C2/c", "cell": {"a": 17.076, "b": 10.404, "c": 15.252, "beta": 116.82}, "sites": [["Te", "8f", 0.0026, 0.233, 0.3911], ["Te", "8f", 0.1421, 0.4726, 0.819], ["Cl", "8f", 0.0004, 0.4872, 0.8784], ["Cl", "8f", 0.0009, 0.0115, 0.3774], ["Cl", "8f", 0.1064, 0.2408, 0.0585], ["Cl", "8f", 0.1166, 0.2384, 0.5472], ["Cl", "8f", 0.1334, 0.2482, 0.3156], ["Cl", "8f", 0.1339, 0.2503, 0.8107], ["Cl", "8f", 0.2426, 0.4855, 0.7566], ["Cl", "8f", 0.2451, 0.4745, 0.9826]]}}, "values": {"volume_Å3_per_atom": 30.02, "density_g_per_cm3": 2.98, "formation_energy_eV_per_atom": -0.817, "band_gap_eV": 3.36, "least_direct_gap_eV": 3.41, "magnetic_order": "none"}, "measured": ["Measured at an unlisted temperature: a = 17.076 Å, b = 10.404 Å, c = 15.252 Å and β = 116.82° (Buss and Krebs, Inorganic Chemistry 10, 2795, 1971; COD 4344202). The relaxed volume is 0.7% smaller. In the measured cell, the relaxed fractional coordinates put every atom within 0.14 Å of its measured place."], "notes_on_the_results": {"notes": ["Relaxed TeCl₄: space group C2/c, 40 atoms in the primitive cell, 30.02 Å³ per atom, 2.98 g/cm³", "Neighbours: Te1 and Te2 have 6 Cl (3 at 2.35 to 2.36 and 3 at 2.94 to 3.00 Å) [TeCl₃ trigonal pyramid]. Cl1 and Cl5 have 3 Te at 2.94 to 3.00 Å. Cl2, Cl3, Cl4, Cl6, Cl7 and Cl8 have 1 Te at 2.35 to 2.36 Å.", "The strongest bonds, judged by their lengths, form separate Te₄Cl₁₆ groups, and the shortest contact between those is Cl–Cl at 3.56 Å.", "Formation energy: −0.817 eV per atom, from trigonal Te (space group P3_121) and Cl₂ molecules.", "Magnetism: no moments survive from a start with parallel spins.", "Band gap (LAK): 3.36 eV, indirect, from a point near k = (0.67, 0, −0.5) to the zone-boundary point k = (0.5, 0.5, 0). The least direct gap is 3.41 eV, at a point near k = (0.33, 0.56, 0). Here k is in the reciprocal axes of the conventional cell."]}, "run_times": {"this_calculation": ["The learned potential PET-MAD, first guess at the structure, which DFT may not use (40 atoms): 17 s on 4 vCPUs (AMD EPYC).", "VASP, LAK single point (40 atoms, 9 k-points, spin-polarised, light settings): 8.4 min on 16 vCPUs (AMD EPYC).", "The learned potential PET-OMat, finite-difference Hessian to precondition DFT's relaxation, 2 runs (40 atoms): 12 to 17 s each on 4 vCPUs (AMD EPYC).", "VASP, LAK relaxation (40 atoms, 9 k-points, 7 steps): 25 min on 16 vCPUs (AMD EPYC).", "VASP, LAK relaxation (40 atoms, 18 k-points, 3 steps): 8.4 min on 32 vCPUs (Intel Xeon).", "VASP, LAK single point with band energies (40 atoms, 15 k-points, bands at 91 k-points): 50 min on 16 vCPUs (AMD EPYC).", "Together these used 27 vCPU-hours."]}}